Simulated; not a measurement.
{"formula": "Ba3Ce2ThBi6", "space_group": "C2/m", "property": "orbital make-up of the electronic states", "method": {"name": "r²SCAN+rVV10, with Löwdin's projections of the states", "program": "our DFT code", "known_error": "In our tests on 61 crystals, our DFT code and VASP agreed within 0.05 eV on a centre and 1 point on a share nine times in ten, but another choice of orbitals often changes a share by 10 to 60% of itself, and typically moves a centre by 0.1 eV, or by 0.3 for an early metal's d and 0.7 for a metal's p."}, "notes": ["Our DFT code projects the states on free atoms' orbitals, made orthogonal by Löwdin's method, and our own script averages over energy, so counts and shares are approximate.", "A shell's centre is the mean energy of the middle 80% of its filled states, over all its element's atoms, and its marks are the means around their 10% and 90% points. Its count includes its share of the bonds, so a formally empty shell has one too.", "Energies are from the Fermi level, and states are counted down to −12 eV, or −17 for Ba 5p, Ce 5d, Th 6d, Bi 6s and Bi 6p. A shell may have gaps between its marks, so its centre is a mean and needn't be a level. Weight in a distant band can pull a mark far out, and the centre too.", "Densities of states are of both spins, and are converged to about 5%, except beside narrow peaks and in dips. Those at the Fermi level are averaged over about 0.1 eV, so beside a steep edge they take in its tail.", "The rest of the states lies in shells that aren't named, such as most elements' outer s, or in no orbital, as between the atoms. Most metals' empty p shells aren't projected on, so their neighbours' counts and shares take in part of that weight.", "The empty d shell of Ba is projected on for the shares, and not for the counts.", "The d shells of Ba, Ce and Th are wide enough to take in part of the neighbours' states, so their weight in the filled states and at the Fermi level can be too high.", "The f shell of Th is empty in the free atom, so its count is mixed in from other states, and its weight in the filled states and at the Fermi level depends much on the projection.", "The remaining notes are on the crystal's structure and ground state.", "r²SCAN leaves the 4f electron of trivalent Ce at the Fermi level, which can make an insulator a metal. A partly filled 4f shell has several states in r²SCAN, and a calculation can end in one that is up to 0.1 eV per atom above the lowest."], "caution": "The crystal's structure or ground state is in some doubt; see the notes after the results.", "structure": {"cell": {"a": 8.267, "b": 14.316, "c": 8.37, "beta": 109.22}, "sites": [["Ba", "2a", 0, 0, 0], ["Ba", "4g", 0, 0.3336, 0], ["Ce", "4h", 0, 0.1668, 0.5], ["Th", "2d", 0, 0.5, 0.5], ["Bi", "4i", 0.2371, 0, 0.7154], ["Bi", "8j", 0.2392, 0.3327, 0.7155]], "relaxed_in": "r²SCAN+rVV10", "starting_structure": "a calculated one from the Alexandria database"}, "values": {"filled_shells": {"Ba 5p": {"electrons_per_atom": 6.0, "centre_eV": -13.36, "lower_mark_eV": -13.5, "upper_mark_eV": -13.0}, "Ce 5d": {"electrons_per_atom": 2.1, "centre_eV": null, "lower_mark_eV": null, "upper_mark_eV": -0.7}, "Ce 4f": {"electrons_per_atom": 1.1, "centre_eV": -0.52, "lower_mark_eV": -1.0, "upper_mark_eV": -0.2}, "Th 6d": {"electrons_per_atom": 2.5, "centre_eV": null, "lower_mark_eV": null, "upper_mark_eV": -0.8}, "Th 5f": {"electrons_per_atom": 0.5, "centre_eV": -0.7, "lower_mark_eV": -2.9, "upper_mark_eV": -0.2}, "Bi 6s": {"electrons_per_atom": 1.7, "centre_eV": -9.83, "lower_mark_eV": -10.2, "upper_mark_eV": -9.6}, "Bi 6p": {"electrons_per_atom": 4.1, "centre_eV": -1.28, "lower_mark_eV": -2.4, "upper_mark_eV": -0.4}}, "states_at_the_fermi_level_per_eV_per_atom": 0.29, "mean_states_per_eV_per_atom_in_ranges_from_the_fermi_level": {"−1.5 to 0 eV": 1.33, "−0.3 to 0 eV": 0.51, "0 to 0.3 eV": 0.54, "0 to 1.5 eV": 1.54}, "shares_at_the_fermi_level_percent": {"Ce 4f": 51, "Bi 6p": 32, "Ba 5d": 9, "Th 5f": 3, "Ce 5d": 2, "Th 6d": 1, "Bi 6s": 1, "the rest": 2}, "states_at_the_fermi_level_per_eV_per_atom_of_its_element": {"Ba 5d": 0.099, "Ce 5d": 0.036, "Ce 4f": 0.9, "Th 6d": 0.036, "Th 5f": 0.099, "Bi 6s": 0.003, "Bi 6p": 0.18}}, "ground_state": {"method": "r²SCAN+rVV10", "program": "our DFT code", "energy_above_hull_meV_per_atom": 58, "magnetic_order": "antiferromagnetic"}, "notes_on_the_results": {"notes": ["Part of Ce 5d lies far down, among the s bands, which pull its lower mark down to −7.4 eV, and can pull its centre too, which comes out at −1.71 eV, so neither is given as a value.", "Part of Th 6d lies far down, among the s bands, which pull its lower mark down to −7.4 eV, and can pull its centre too, which comes out at −1.85 eV, so neither is given as a value.", "Within 1.5 eV of the Fermi level the density of states, per eV and atom and averaged over about 0.1 eV, is highest (4.66) at +1.05 eV. It stays above half of that from +0.88 to +1.23 eV. Within 1.5 eV of the Fermi level it is lowest (0.23) at +0.65 eV.", "These states are calculated without spin–orbit coupling, which would split Ba 5p, Bi 6p, Ce 4f, Th 5f and Th 6d.", "The remaining notes are on the crystal's structure and ground state.", "Only some starts reach its moments, and DFT often gives such a metal moments that the real one lacks, so this one's may not be real.", "Spin–orbit coupling takes the ground state's density of states at the Fermi level from 0.29 to 0.48 per eV per atom."]}, "run_times": {"this_property": ["Our DFT code, r²SCAN+rVV10 single point with density of states, 2 runs (12 atoms, 5×5×5 k-mesh, 900-point k-mesh for the density of states, spin-polarised): 13 to 29 min each on 16 vCPUs (Intel Xeon).", "Of these, the runs added for the analysis of the shells (methods run: r²SCAN+rVV10) used 7.7 vCPU-hours.", "Of these, the runs added for the analysis of the Fermi level (methods run: r²SCAN+rVV10) used 3.6 vCPU-hours.", "A calculation may also rest on runs that weren't added for it."]}}